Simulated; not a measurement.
{"formula": "Na2PdNpO6", "space_group": "R-3", "property": "magnetic ground state among collinear orders", "method": {"name": "r²SCAN", "program": "dft", "known_error": "On compounds of Ce, Yb and the actinides in our tests, it told rightly whether a magnet has a net moment or is an antiferromagnet in 29 of 41, and gave moments to 30 of 43 that have no magnetic order."}, "notes": ["The moments are spins alone, and a site's is that within a sphere whose radius is about 0.4 of its atom's shortest bond.", "The values with spin–orbit coupling rest on a further run, with no atom moved and the spins started along c. All the others leave it out. A small change in an actinide's spin doesn't show that the coupling matters little.", "A partly filled 5f shell has several states in r²SCAN, and a calculation can end in one that is up to 0.1 eV per atom above the lowest, with another gap and another ranking of the magnetic orders.", "The moments on neptunium are the spins alone, without the orbital moment, which opposes the spin and is usually as large or larger. The real moments on neptunium, and their order, may be quite different, or they may vanish.", "r²SCAN puts the filled 5f levels of neptunium too high and the empty ones too low, so the real gap may be much wider than r²SCAN's, as it was by 1.5 to 2 eV in our tests of three dioxides."], "caution": "Some of these results are doubtful; see the notes after them.", "values": {"magnetic_order": "antiferromagnetic", "kind_of_order_is_decided_in_this_method": true, "net_moment_μB_per_formula_unit": 0.0, "site_moments_μB": {"Np": [0.99, -0.99]}, "with_spin_orbit": {"sizes_of_spin_moments_μB": {"Np": 0.93}}, "without_it_on_the_same_k_points": {"sizes_of_spin_moments_μB": {"Np": 0.99}}, "list_of_orders": [{"order": "the ground state's order (spins opposed in half of the Np–Np pairs at 5.57 Å)", "energy_meV_per_magnetic_atom": -2.5}, {"order": "parallel spins", "energy_meV_per_magnetic_atom": 0}, {"order": "spins opposed in 2/3 of the Np–Np pairs at 5.57 Å", "energy_meV_per_magnetic_atom": 0.3}, {"order": "no moments", "energy_meV_per_magnetic_atom": 667}]}, "structure": {"cell": {"a": 5.57, "c": 13.642}, "sites": [["Na", "6c", 0, 0, 0.25], ["Pd", "3a", 0, 0, 0], ["Np", "3b", 0, 0, 0.5], ["O", "18f", 0.0042, 0.4247, 0.7486]], "relaxed_in": "r²SCAN", "starting_structure": "a calculated one from the Alexandria database"}, "ground_state": {"method": "r²SCAN", "program": "dft", "energy_above_hull_meV_per_atom": 45}, "notes_on_the_results": {"notes": ["By their coarse meshes of k-points, the list's energies can be several meV off.", "Spins are opposed in half of the Np–Np pairs at 5.57 Å and in all at 7.88 Å. The spins form alternating (101) layers, 4.5 Å apart.", "This is the lowest state found from five collinear starts. The list's distances and energies, per Np, are from rougher runs with fewer k-points, on the structure relaxed from parallel spins. With the full k-points, and relaxed only where that promised a gain, this state lies 2.5 meV per Np below parallel spins. Relaxing this order promised next to no gain, so its structure is the one to which the parallel start relaxed. In the list, the state at +667 is a metal."]}}